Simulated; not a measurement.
{"formula": "BaGeB2Se6", "space_group": "P1", "property": "Seebeck coefficient against doping and temperature", "of": {"carriers": "electrons"}, "method": {"name": "Boltzmann equation at a constant relaxation time, on HSE06's bands with spin–orbit coupling, as our own script fitted them to its levels and r²SCAN's", "program": "The DFT code and BoltzTraP2 26.3.1", "known_error": "In our only tests with gaps over 1 eV in r²SCAN, on three oxides and TiCoSb, whose gaps reach 2.2 eV, it fell short of all 14 measured coefficients, typically by a third."}, "notes": ["BoltzTraP2 interpolated the bands from 615 k-points that symmetry leaves distinct, and misses further points near the edges by about 1 meV.", "Each mass is that of one parabolic band with as many electrons and the same conductivity or Seebeck coefficient.", "The values without an axis are for grains of all orientations side by side. In so low a symmetry the axes are the conductivity's principal ones, which are found anew at each doping and temperature.", "While one sign of carrier conducts, the coefficient depends on how the relaxation time changes with energy, and not on its length. The second set of values has scattering in proportion to the density of states, which in doped crystals missed measurements by more, nearly always falling short, and sometimes had the wrong sign.", "The highest power factor is sought among the dopings of 10¹⁷ to 10²¹ per cm³ that give the coefficient the carriers' own sign, and leave the Fermi level within 0.5 eV of the gap.", "Doping only moves the Fermi level in the static crystal's bands, which is crude at 10²¹ per cm³. Phonon drag and polarons are left out, and whether the crystal can be so doped or so heated isn't calculated.", "The remaining notes are on the crystal's structure and ground state.", "The gap in r²SCAN is typically 20 to 30% too narrow, by our tests."], "structure": {"cell": {"a": 6.151, "b": 6.289, "c": 6.422, "alpha": 102.78, "beta": 98.16, "gamma": 100.88}, "sites": [["Ba", "1a", 0, 0, 0], ["Ge", "1a", 0.4555, 0.2016, 0.5928], ["B", "1a", 0.185, 0.6051, 0.4301], ["B", "1a", 0.6118, 0.4665, 0.1904], ["Se", "1a", 0.1144, 0.3165, 0.5376], ["Se", "1a", 0.3106, 0.565, 0.1492], ["Se", "1a", 0.3901, 0.8558, 0.6922], ["Se", "1a", 0.5648, 0.1526, 0.2479], ["Se", "1a", 0.7351, 0.4302, 0.8992], ["Se", "1a", 0.8817, 0.7108, 0.3939]], "relaxed_in": "r²SCAN", "starting_structure": "a guess, made by putting other elements into another crystal's structure, and relaxing or resizing it with learned potentials"}, "values": {"net_doping_per_cm3": [1e+18, 1e+19, 1e+20, 1e+21], "seebeck_coefficient_microvolt_per_K": {"300 K": [-640, -443, -257, -95], "600 K": [-724, -526, -328, -134], "900 K": [-750, -552, -353, -151]}, "seebeck_coefficient_with_scattering_by_density_of_states_microvolt_per_K": {"300 K": [-525, -330, -155, -63], "600 K": [-656, -458, -266, -103], "900 K": [-712, -513, -317, -131]}, "seebeck_coefficient_by_axis_microvolt_per_K": {"best conducting": {"300 K": [-631, -434, -247, -85], "600 K": [-712, -514, -317, -122], "900 K": [-739, -541, -342, -140]}, "second": {"300 K": [-636, -439, -254, -103], "600 K": [-729, -531, -334, -147], "900 K": [-760, -562, -364, -164]}, "third": {"300 K": [-684, -487, -297, -112], "600 K": [-749, -551, -352, -144], "900 K": [-763, -564, -365, -158]}}, "conductivity_over_relaxation_time_1e18_per_ohm_m_s": {"300 K": [0.019, 0.19, 1.8, 15], "600 K": [0.015, 0.15, 1.4, 12], "900 K": [0.012, 0.12, 1.1, 10]}, "conductivity_over_relaxation_time_by_axis_1e18_per_ohm_m_s": {"best conducting": {"300 K": [0.033, 0.33, 3.2, 25], "600 K": [0.024, 0.24, 2.3, 19], "900 K": [0.018, 0.18, 1.7, 15]}, "second": {"300 K": [0.015, 0.15, 1.4, 12], "600 K": [0.012, 0.12, 1.1, 10], "900 K": [0.0095, 0.095, 0.94, 8.6]}, "third": {"300 K": [0.0083, 0.083, 0.85, 9.4], "600 K": [0.0086, 0.086, 0.85, 8.0], "900 K": [0.0074, 0.074, 0.73, 6.6]}}, "fermi_level_above_the_conduction_band_bottom_eV": {"300 K": [-0.12, -0.06, 0.01, 0.1], "600 K": [-0.31, -0.19, -0.07, 0.08], "900 K": [-0.52, -0.34, -0.16, 0.04]}, "conductivity_mass_in_electron_masses": {"300 K": [1.5, 1.5, 1.5, 1.8], "600 K": [1.9, 1.9, 2.0, 2.3], "900 K": [2.4, 2.4, 2.5, 2.8]}, "seebeck_mass_in_electron_masses": {"300 K": [3.1, 3.1, 3.3, 3.4], "600 K": [3.0, 3.0, 3.0, 2.6], "900 K": [2.4, 2.4, 2.4, 2.1]}, "highest_power_factor_over_relaxation_time_1e10_W_per_m_K2_s": {"300 K": 17, "600 K": 25, "900 K": 25}, "doping_at_that_power_factor_per_cm3": {"300 K": 5e+20, "600 K": 6e+20, "900 K": 6e+20}, "seebeck_coefficient_at_that_power_factor_microvolt_per_K": {"300 K": -148, "600 K": -183, "900 K": -196}, "gap_of_these_bands_eV": 2.57}, "ground_state": {"method": "r²SCAN", "program": "dft", "energy_above_hull_meV_per_atom": 0, "magnetic_order": "none"}, "notes_on_the_results": {"notes": ["The bands are r²SCAN's, corrected by a fit to HSE06's own levels at 40 k-points. Near the edges the fit misses a point that is left out of it by about 4 meV, on average.", "The bands have a gap of 2.57 eV, against a gap of 2.06 eV in r²SCAN with spin–orbit coupling.", "Within 0.3 eV of their bottom, the conduction bands have minima at a point near k = (0.38, −0.55, 0.43) (2 valleys, in one spin–orbit branch), at a point near k = (0.38, −0.55, 0.43) (2 valleys, in one spin–orbit branch, 0.03 eV higher) and at the zone-boundary point k = (0, 0.5, 0) (one valley, 0.06 eV higher). Here k is in the reciprocal axes of the conventional cell. Valleys with a barrier of under 15 meV between them count as one. Where the coupling parts the spins, a valley that is named for a point may lie beside it."]}, "run_times": {"this_property": ["r²SCAN+SOC single point with band energies, 10 runs (10 atoms, 48 k-points): from 21 s (bands at 10 k-points) to 1.9 min (bands at 91 k-points) on 16 vCPUs, summing to 8.1 min.", "Gaussian-process model of a hybrid's correction to the bands, 3 runs: 3 to 4 s each on 4 vCPUs (AMD EPYC), summing to 10 s.", "HSE06+SOC single point with band energies, 2 runs (10 atoms, 18 k-points, light settings): 1.7 min (bands at 12 k-points) and 2.0 min (bands at 18 k-points) on 16 vCPUs (AMD EPYC).", "BoltzTraP2, band interpolation and Boltzmann transport (10 atoms, 16 bands, 615 irreducible k-points): 11 s on 4 vCPUs (AMD EPYC).", "BoltzTraP2, band interpolation and search for valleys (10 atoms, 16 bands, 615 irreducible k-points): 6 s on 4 vCPUs (AMD EPYC).", "Together these used 3.2 vCPU-hours."]}}